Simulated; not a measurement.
{"formula": "CsMnPO3F3", "space_group": "P2_1", "property": "band gap", "method": {"name": "HSE06, without phonons or spin–orbit coupling", "program": "dft", "known_error": "In our tests on 44 magnetic insulators of 3d metals, HSE06 missed the measured gap, mostly an edge of absorption, by 0.7 eV on average, and was usually too wide."}, "notes": ["Excitations within a partly filled d shell can absorb light far below this gap.", "Coordinates of k are in the reciprocal axes of the conventional cell.", "The remaining notes are on the crystal's structure and ground state.", "r²SCAN+U can choose the wrong magnetic order, or give one to a crystal that really has none."], "caution": "The crystal's structure or ground state is in some doubt; see the notes after the results.", "values": {"band_gap_eV": 3.87, "gap_type": "indirect, but nearly direct", "valence_top_at": "zone-boundary point k = (0, 0.5, 0)", "conduction_bottom_at": "zone-boundary point k = (0, 0, 0.5)", "least_direct_gap_eV": 3.89, "least_direct_gap_at": "zone-boundary point k = (0, 0, 0.5)", "sizes_of_the_largest_moments_within_atomic_spheres_μB": {"Mn": 3.25}}, "structure": {"cell": {"a": 7.595, "b": 9.949, "c": 7.667, "beta": 100.17}, "sites": [["Cs", "2a", 0.2345, 0, 0.2896], ["Cs", "2a", 0.2576, 0.2478, 0.7848], ["Mn", "2a", 0.0228, 0.8708, 0.7655], ["Mn", "2a", 0.2624, 0.6295, 0.4646], ["P", "2a", 0.1641, 0.632, 0.0518], ["P", "2a", 0.3959, 0.3523, 0.3598], ["O", "2a", 0.0394, 0.7115, 0.9119], ["O", "2a", 0.114, 0.4861, 0.0507], ["O", "2a", 0.1784, 0.7034, 0.2308], ["O", "2a", 0.2045, 0.3045, 0.357], ["O", "2a", 0.4156, 0.5046, 0.3656], ["O", "2a", 0.4782, 0.7773, 0.5017], ["F", "2a", 0.0036, 0.5151, 0.3972], ["F", "2a", 0.1259, 0.7594, 0.5583], ["F", "2a", 0.2337, 0.9386, 0.8778], ["F", "2a", 0.3176, 0.5404, 0.6736], ["F", "2a", 0.3559, 0.6426, 0.0067], ["F", "2a", 0.4404, 0.3103, 0.1759]], "relaxed_in": "r²SCAN+U (U = 1.7 eV on Mn)", "starting_structure": "a measured one from the Crystallography Open Database"}, "ground_state": {"method": "r²SCAN+U", "program": "dft", "energy_above_hull_meV_per_atom": 0, "band_gap_eV": 2.2, "magnetic_order": "antiferromagnetic", "kind_of_order_is_decided_in_this_method": false}, "notes_on_the_results": {"notes": ["The remaining notes are on the crystal's structure and ground state.", "The magnetic order is undecided, since the lowest states are too close to rank with confidence.", "The gap depends on the order: in r²SCAN+U and on the same k-points, another state, with a net moment of 4.0 μB per formula unit, has a gap that is 0.22 eV narrower."]}, "run_times": {"this_property": ["HSE06 single point with band energies (36 atoms, 20 k-points, bands at 6 k-points, spin-polarised): 1.9 min on 32 vCPUs (AMD EPYC)."]}}